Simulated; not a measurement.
{"material": "amorphous La₂O₃", "defect": "P in place of La", "method": "These results are calculated by density functional theory, in the hybrid HSE06 unless a key names another functional. The film is modelled by 6 periodic cells, with no surface, which were chosen from 9 for a low energy and a wide gap. First the learned potential PET-MAD-S 1.6 quenched them from the melt at about 400 K/ps, with springs to keep hot anions from pairing. r²SCAN then aged each by keeping whichever of over 100 local disturbances lowered it, and r²SCAN+rVV10 relaxed it to zero stress. Plain r²SCAN then relaxed its atoms once more. Each site is a random La atom of a cell. The film only relaxes about the defect, and isn't melted or annealed with it, so an impurity that was there during growth may be bonded otherwise. Our plane-wave PAW DFT code relaxed each charge at fixed volume and spin, first in r²SCAN (500 eV) from distorted starts and from the neighbouring charges' structures, and then in HSE06 (450 eV) from the best of those, at Γ. Spin–orbit coupling and zero-point motion are left out. Charged cells have Kumagai and Oba's correction, and vertical levels that of Gake et al., both in our own code, with the film's dielectric constants from perturbation theory in r²SCAN, at Γ in one to three of its cells.", "known_error": "In our tests, mostly on vacancies, H and main-group guests in oxides and nitrides, a site's thermodynamic level in HSE06 moved by 0.05 eV in VASP at the same structures (root mean square), by 0.2 in a cell four times as large, and by 0.2 with 60% more starts, which moved a mean of six sites by 0.1. Most hardly moved, and a few by 1 eV or more. Those starts moved HSE06's vertical levels by 0.4 eV, and formation energies in both HSE06 and r²SCAN by 0.2, apart from two sites in Si₃N₄. Where we compared them, HSE06's gaps of such cells lay from about 1.5 eV under measured ones (SiO₂ and AlN) to about 1 over (Nb₂O₅), so whether a level near an edge is in a real film's gap isn't settled.", "check_against_measurements": "In HSE06, eleven vertical levels in amorphous oxides were 0.9 eV from measured absorption, photoemission and detrapping energies (root mean square), which misses our bar of 0.6, though an absorption also has the attraction that these leave out. The error in a change was 1.2 eV, against 2.1 for predicting none. HSE06's thermodynamic levels in two silicate glasses failed against redox potentials in melts: under 80% of pairs were in order, and changes were worse than predicting none. A melt compensates each charge and these cells don't, and the errors follow the defect's charge, by about 1 eV for each unit.", "warnings": [], "definitions": "A level is the Fermi level at which two relaxed charges are equal in energy, whatever barrier lies between them. A vertical level keeps the atoms of its first charge, and has no attraction between electron and hole. Each method's edges are its own highest filled and lowest empty levels of the same cell with nothing added. They can be tail states, and they and the film's own traps can lie on the miscoordinated atoms that a fast quench leaves. U is the level at which a charge gains an electron less that at which it loses one. It is given only at sites where every carrier is on or beside the defect, and the spin on the P changes in both steps with no bond between anions made or broken, so its mean needn't be the difference of the mean levels. A carrier counts as spread if under about half of it lies in a sphere of 15 atoms' volume. So small a cell can't hold a shallow, hydrogen-like state. A state with no unpaired electron is spin-restricted. Each method has its own state of each charge, which is the lowest that it found, except that one with a spread carrier has to be 0.7 eV lower to count, and one with a carrier trapped elsewhere 0.5 eV. Charges that weren't tried can be lower, as the film itself can trap further carriers. A bond is any contact within 0.45 Å of the covalent radii's sum that no third atom bridges at over 80°. Formation energies have the Fermi level at the method's own valence edge, and exchange atoms with black P and double hcp La. They leave out what the glass itself gained, where undoing the defect shows a gain. If the P held all the change, its formal valence would be the charge plus 3. An atom's spin or share is that in its Voronoi cell.", "charges_tried": ["+2", "+1", "0", "−1"], "site": "3 of 6", "caution": "Some of these results are doubtful; see the notes after them.", "place_angstrom": [7.69, 10.49, 11.68], "bonds_of_the_La_that_was_there_in_r2scan": "O at 2.37, O at 2.41, O at 2.45, O at 2.58, O at 2.66, O at 2.78, O at 2.86, O at 3.10 Å", "the_host_cells_atoms_by_number_of_bonds_in_r2scan": {"La": {"5": 4, "6": 26, "7": 11, "8": 1}, "O": {"3": 3, "4": 49, "5": 10, "6": 1}}, "structure_before_relaxing_made_from_the_r2scan_host": {"lattice_angstrom": [[12.016, 0.162, -0.108], [0.164, 12.496, -0.089], [-0.107, -0.09, 12.37]], "positions_angstrom": {"La1": [8.09, 1.04, 2.44], "La2": [10.42, 8.41, 5.29], "La3": [-0.1, 2.39, 2.33], "La4": [3.98, 11.62, 10.92], "La5": [6.99, 3.82, 8.95], "La6": [6.84, 1.63, 11.67], "La7": [10.46, 0.33, 5.22], "La8": [6.87, 6.96, 11.58], "La9": [8.24, 8.17, 2.29], "La10": [6.95, 2.65, 5.37], "La11": [9.88, 7.03, 9.17], "La12": [1.73, 8.96, 7.64], "La13": [0.61, 5.46, 6.5], "La14": [4.09, 5.59, 7.23], "La15": [5.44, 10.59, 2.0], "La16": [4.31, 4.54, 11.42], "La17": [10.5, 10.83, 1.85], "La18": [5.06, 8.24, 4.88], "La19": [2.74, 5.06, 3.24], "La20": [1.53, 2.1, 5.25], "La21": [10.28, 0.56, 11.14], "La22": [1.36, 2.12, 11.33], "La23": [0.82, 9.83, 11.17], "La24": [10.09, 4.97, 3.71], "La25": [1.81, 8.53, 3.94], "La26": [10.39, 3.1, 8.25], "La27": [7.29, 0.26, 8.06], "La28": [10.23, 10.38, 8.37], "La29": [0.91, -0.04, 8.38], "La30": [6.61, 9.13, 8.41], "La31": [4.17, 1.62, 1.96], "La32": [3.94, 2.12, 8.11], "La33": [3.46, 7.8, 0.71], "La34": [1.84, 11.6, 1.88], "La35": [6.62, 4.45, 1.97], "La36": [7.77, 6.21, 6.21], "La37": [7.89, 10.69, 4.97], "La38": [4.38, 11.75, 5.57], "La39": [9.56, 4.2, 12.11], "La40": [11.58, 7.22, 1.03], "La41": [1.01, 6.06, 10.17], "O42": [9.82, 9.05, 0.65], "O43": [1.26, 7.61, 11.94], "O44": [11.86, 8.51, 9.18], "O45": [8.92, 2.59, 10.29], "O46": [5.72, 7.41, 7.06], "O47": [6.34, 10.86, 6.94], "O48": [0.58, 9.56, 2.28], "O49": [10.22, 6.06, 5.81], "O50": [6.15, 2.35, 3.12], "O51": [3.91, 8.79, 2.81], "O52": [0.32, 0.38, 3.64], "O53": [2.62, 3.73, 6.58], "O54": [11.26, 2.4, 12.38], "O55": [11.62, 11.53, 9.78], "O56": [3.37, 6.47, 4.98], "O57": [8.02, 0.51, 4.67], "O58": [4.53, 4.22, 9.1], "O59": [2.13, 6.62, 8.14], "O60": [2.72, 0.95, 9.76], "O61": [5.93, 1.59, 9.54], "O62": [8.09, 8.43, 10.17], "O63": [5.25, 2.86, 0.33], "O64": [6.81, 4.64, 11.18], "O65": [5.87, 10.48, 10.16], "O66": [5.72, 10.38, 4.26], "O67": [11.59, 5.16, 8.44], "O68": [8.32, 2.35, 7.31], "O69": [7.88, 10.73, 2.4], "O70": [11.08, 4.86, 1.6], "O71": [0.34, 4.13, 4.52], "O72": [11.8, 1.82, 9.55], "O73": [8.12, 6.11, 1.14], "O74": [1.67, 6.81, 2.33], "O75": [3.26, 9.58, 5.79], "O76": [7.74, 4.77, 4.2], "O77": [6.17, 4.46, 6.73], "O78": [0.59, 7.74, 5.82], "O79": [8.89, 12.37, 12.69], "O80": [10.71, 6.13, 11.22], "O81": [5.46, 1.21, 6.56], "O82": [3.86, 12.18, 3.16], "O83": [8.54, 5.4, 8.36], "O84": [1.99, 4.29, 11.29], "O85": [2.57, 0.61, 6.73], "O86": [9.27, 11.73, 6.82], "O87": [14.35, 10.63, 9.37], "O88": [2.57, 0.74, 0.43], "O89": [5.75, -0.14, 0.42], "O90": [3.02, 10.16, 12.54], "O91": [4.43, 5.47, 1.65], "O92": [7.6, 8.12, 4.58], "O93": [12.02, 11.83, 0.25], "O94": [8.65, 11.66, 9.81], "O95": [4.6, 6.82, 11.29], "O96": [10.21, 10.54, 4.2], "O97": [9.96, 2.22, 3.42], "O98": [6.44, 8.77, 0.72], "O99": [10.35, 7.37, 3.17], "O100": [0.09, 10.6, 7.09], "O101": [2.34, 2.74, 2.95], "O102": [8.15, 2.97, 0.99], "O103": [11.69, 1.76, 6.62], "O104": [8.92, 8.48, 7.31], "P105": [7.69, 10.49, 11.68]}}, "gap_in_hse06_ev": 4.67, "gap_in_r2scan_ev": 3.67, "levels": [{"charges": "+2/+1", "above_valence_edge_in_hse06_ev": 3.92, "below_conduction_edge_in_hse06_ev": 0.75, "above_valence_edge_in_r2scan_ev": 3.1, "notes_on_hse06": ["Here a carrier lies mainly on the film's atoms beyond the defect's first neighbours at charge +1, in a trap that the film has anyway or that the defect made."]}, {"charges": "+1/0", "above_valence_edge_in_hse06_ev": 3.16, "below_conduction_edge_in_hse06_ev": 1.51, "above_valence_edge_in_r2scan_ev": 2.41, "notes_on_hse06": ["Here a carrier lies mainly on the film's atoms beyond the defect's first neighbours at charge +1, in a trap that the film has anyway or that the defect made."]}, {"charges": "0/−1", "above_valence_edge_in_hse06_ev": 4.31, "below_conduction_edge_in_hse06_ev": 0.36, "above_valence_edge_in_r2scan_ev": 3.48}, {"charges": "+2/0", "above_valence_edge_in_hse06_ev": 3.54, "below_conduction_edge_in_hse06_ev": 1.13, "above_valence_edge_in_r2scan_ev": 2.75}], "vertical_levels": [{"from_charge": "0", "to_charge": "+1", "above_valence_edge_in_hse06_ev": 0.04, "below_conduction_edge_in_hse06_ev": 4.63}, {"from_charge": "−1", "to_charge": "0", "above_valence_edge_in_hse06_ev": 1.47, "below_conduction_edge_in_hse06_ev": 3.19}], "states_in_hse06": [{"charge": "+2", "unpaired_electrons": 0, "lowest_of_the_charges_tried_at_fermi_levels": "below 3.54 eV", "correction_included_in_hse06_ev": -0.05, "bonds_of_the_added_P": "O at 1.52, O at 1.54, O at 1.55, O at 1.56 Å", "unpaired_electrons_tried_in_either_method": [0], "starts": {"HSE06": 1, "r²SCAN": 9}, "largest_force_ev_per_angstrom": 0.029, "relaxed_positions_of_atoms_that_moved_over_0.15_angstrom": {"La1": [8.43, 1.11, 2.54], "La2": [10.33, 8.55, 5.37], "La3": [0.07, 1.55, 2.18], "La4": [3.96, 11.57, 10.77], "La5": [7.13, 3.86, 8.9], "La6": [6.64, 1.48, 11.64], "La7": [10.74, 0.11, 5.23], "La8": [7.14, 7.48, 11.85], "La9": [8.55, 7.22, 2.56], "La11": [9.8, 6.52, 9.17], "La14": [4.2, 5.66, 7.07], "La15": [5.76, 10.61, 1.74], "La16": [4.38, 4.78, 11.31], "La17": [10.18, 10.35, 1.86], "La18": [5.24, 8.09, 4.2], "La19": [2.6, 4.93, 3.22], "La21": [10.18, 0.79, 11.29], "La23": [0.93, 9.66, 11.18], "La24": [10.36, 4.49, 3.8], "La25": [1.68, 8.3, 4.04], "La26": [10.38, 2.96, 8.19], "La27": [7.03, 0.19, 7.92], "La28": [10.3, 10.13, 8.62], "La30": [6.88, 9.12, 7.69], "La33": [3.54, 7.69, 0.85], "La34": [2.14, 11.14, 1.97], "La35": [6.44, 4.29, 1.97], "La36": [7.91, 6.07, 6.05], "La37": [7.77, 10.86, 4.77], "La38": [4.16, 11.59, 5.39], "La39": [9.41, 4.35, 12.14], "La40": [11.67, 7.28, 0.91], "O42": [9.32, 8.41, 0.74], "O43": [1.52, 7.49, 11.83], "O46": [5.82, 7.39, 6.56], "O47": [5.98, 10.91, 6.66], "O48": [0.34, 9.74, 1.15], "O49": [10.3, 6.1, 5.45], "O51": [3.41, 9.12, 2.7], "O52": [0.58, -0.06, 3.83], "O54": [11.32, 2.56, 12.41], "O55": [11.39, 11.44, 10.17], "O56": [3.22, 6.56, 4.8], "O57": [8.24, 0.6, 4.89], "O58": [4.72, 4.38, 9.05], "O59": [2.25, 6.68, 8.07], "O62": [8.09, 9.33, 9.97], "O63": [5.26, 3.06, 0.15], "O64": [7.96, 5.71, 10.38], "O65": [6.15, 10.83, 9.58], "O66": [5.69, 10.24, 4.05], "O68": [8.23, 2.13, 7.42], "O69": [7.87, 11.36, 2.36], "O70": [10.42, 5.46, 1.78], "O71": [0.57, 4.23, 4.62], "O72": [11.75, 1.72, 9.67], "O73": [7.74, 5.76, 0.83], "O75": [2.94, 9.63, 5.68], "O76": [7.89, 4.92, 3.93], "O78": [0.5, 7.83, 6.0], "O79": [6.69, 10.03, 11.89], "O80": [10.98, 5.99, 11.22], "O82": [4.04, 12.12, 2.94], "O83": [8.89, 4.89, 7.84], "O84": [2.2, 4.31, 11.16], "O86": [8.64, 10.86, 7.17], "O88": [1.95, 0.69, 0.73], "O89": [5.23, 0.11, 0.27], "O90": [3.09, 10.16, 12.35], "O91": [4.3, 5.4, 1.73], "O92": [7.92, 8.23, 4.66], "O93": [10.45, 12.68, 1.14], "O94": [8.17, 11.78, 10.68], "O95": [4.93, 6.98, 11.51], "O96": [10.1, 10.65, 4.21], "O97": [10.36, 2.11, 3.61], "O98": [6.24, 8.18, 1.95], "O99": [10.84, 8.19, 3.13], "O100": [-0.15, 10.73, 7.2], "O101": [2.31, 2.58, 3.05], "O102": [8.09, 2.73, 0.86], "O104": [8.96, 8.0, 7.52], "P105": [7.3, 10.52, 10.58]}}, {"charge": "+1", "unpaired_electrons": 1, "carriers": "some trapped elsewhere in the film", "correction_included_in_hse06_ev": 0.0, "bonds_of_the_added_P": "O at 1.52, O at 1.54, O at 1.55, O at 1.56 Å", "atoms_with_most_spin": [{"atom": "La19", "spin": 0.17, "from_the_added_atom_angstrom": 8.9, "bonds": "O at 2.29, O at 2.33, O at 2.36, O at 2.41, O at 2.61 Å"}, {"atom": "La35", "spin": 0.14, "from_the_added_atom_angstrom": 7.3, "bonds": "O at 2.28, O at 2.38, O at 2.48, O at 2.50, O at 2.56, O at 2.63 Å"}, {"atom": "La18", "spin": 0.1, "from_the_added_atom_angstrom": 6.9, "bonds": "O at 2.21, O at 2.51, O at 2.52, O at 2.56, O at 2.71, O at 2.78, O at 3.10 Å"}], "other_minima": [{"uncorrected_energy_over_this_in_hse06_ev": 1.27, "unpaired_electrons": 1, "carriers": "on or beside the defect"}], "unpaired_electrons_tried_in_either_method": [1], "starts": {"HSE06": 2, "r²SCAN": 23}, "largest_force_ev_per_angstrom": 0.035, "relaxed_positions_of_atoms_that_moved_over_0.15_angstrom": {"La1": [8.44, 1.13, 2.57], "La2": [10.29, 8.56, 5.39], "La3": [0.09, 1.52, 2.19], "La6": [6.64, 1.5, 11.68], "La7": [10.75, 0.11, 5.24], "La8": [7.1, 7.49, 11.89], "La9": [8.57, 7.23, 2.57], "La11": [9.79, 6.55, 9.19], "La13": [0.65, 5.61, 6.51], "La14": [4.21, 5.63, 7.03], "La15": [5.77, 10.62, 1.75], "La16": [4.38, 4.79, 11.36], "La17": [10.19, 10.37, 1.88], "La18": [5.17, 8.09, 4.22], "La20": [1.58, 2.18, 5.37], "La21": [10.18, 0.82, 11.3], "La23": [0.92, 9.67, 11.18], "La24": [10.38, 4.47, 3.81], "La25": [1.59, 8.31, 4.03], "La27": [7.03, 0.22, 7.91], "La28": [10.3, 10.15, 8.63], "La30": [6.86, 9.12, 7.69], "La33": [3.53, 7.7, 0.84], "La34": [2.15, 11.13, 1.98], "La35": [6.39, 4.31, 2.06], "La36": [7.89, 6.05, 6.04], "La37": [7.76, 10.89, 4.78], "La38": [4.16, 11.61, 5.41], "La39": [9.38, 4.37, 12.17], "La40": [11.69, 7.29, 0.91], "O42": [9.31, 8.42, 0.78], "O43": [1.51, 7.5, 11.82], "O46": [5.78, 7.4, 6.56], "O47": [5.97, 10.93, 6.67], "O48": [0.33, 9.74, 1.13], "O49": [10.28, 6.12, 5.41], "O50": [6.18, 2.16, 3.07], "O51": [3.38, 9.12, 2.72], "O52": [0.57, -0.14, 3.79], "O54": [11.33, 2.57, 12.43], "O55": [11.39, 11.47, 10.17], "O56": [3.0, 6.61, 4.88], "O57": [8.23, 0.62, 4.92], "O58": [4.72, 4.38, 9.08], "O59": [2.27, 6.71, 8.07], "O62": [8.09, 9.33, 9.98], "O63": [5.27, 3.07, 0.19], "O64": [7.97, 5.73, 10.44], "O65": [6.14, 10.83, 9.59], "O66": [5.68, 10.24, 4.06], "O68": [8.23, 2.16, 7.44], "O69": [7.88, 11.38, 2.37], "O70": [10.38, 5.51, 1.8], "O71": [0.59, 4.24, 4.65], "O72": [11.75, 1.75, 9.68], "O73": [7.69, 5.76, 0.9], "O75": [2.93, 9.66, 5.68], "O76": [7.97, 4.68, 4.03], "O78": [0.45, 7.89, 6.04], "O79": [6.71, 10.05, 11.9], "O80": [10.98, 5.99, 11.23], "O82": [4.03, 12.13, 2.96], "O83": [8.89, 4.93, 7.87], "O84": [2.19, 4.3, 11.12], "O86": [8.63, 10.85, 7.17], "O88": [1.97, 0.69, 0.73], "O89": [5.22, 0.11, 0.28], "O90": [3.09, 10.16, 12.34], "O91": [4.23, 5.42, 1.57], "O92": [7.91, 8.22, 4.65], "O93": [10.45, 12.68, 1.14], "O94": [8.18, 11.79, 10.67], "O95": [4.92, 7.02, 11.48], "O96": [10.07, 10.66, 4.23], "O97": [10.42, 2.08, 3.64], "O98": [6.19, 8.2, 1.92], "O99": [10.88, 8.22, 3.14], "O100": [-0.17, 10.79, 7.2], "O101": [2.28, 2.58, 3.05], "O102": [8.13, 2.73, 0.87], "O104": [8.94, 8.0, 7.52], "P105": [7.3, 10.53, 10.58]}}, {"charge": "0", "unpaired_electrons": 0, "carriers": "on or beside the defect", "lowest_of_the_charges_tried_at_fermi_levels": "above 3.54 eV and below 4.31 eV", "bonds_of_the_added_P": "O at 1.60, O at 1.63, O at 1.63 Å", "other_minima": [{"uncorrected_energy_over_this_in_hse06_ev": 0.19, "unpaired_electrons": 0}], "unpaired_electrons_tried_in_either_method": [0, 2], "starts": {"HSE06": 2, "r²SCAN": 37}, "largest_force_ev_per_angstrom": 0.027, "relaxed_positions_of_atoms_that_moved_over_0.15_angstrom": {"La1": [8.48, 1.45, 2.55], "La2": [10.28, 8.35, 5.33], "La3": [0.22, 2.46, 2.19], "La4": [4.06, 11.65, 10.7], "La5": [7.11, 3.73, 9.04], "La6": [6.87, 1.39, 11.79], "La7": [10.8, -0.04, 5.17], "La8": [6.97, 7.35, 11.67], "La11": [9.75, 6.48, 9.16], "La15": [5.55, 10.63, 1.76], "La17": [10.25, 10.71, 1.63], "La18": [4.96, 8.37, 4.78], "La19": [2.72, 5.13, 3.38], "La22": [1.27, 2.27, 11.23], "La24": [10.27, 4.92, 3.72], "La25": [1.62, 8.63, 3.88], "La26": [10.37, 2.94, 8.09], "La27": [7.05, 0.07, 8.02], "La28": [10.28, 10.1, 8.51], "La30": [6.91, 9.09, 7.79], "La33": [3.57, 7.72, 0.87], "La36": [7.79, 6.01, 6.12], "La37": [7.81, 10.83, 4.73], "La38": [4.23, 11.79, 5.37], "O42": [9.8, 8.72, 0.74], "O45": [8.74, 2.55, 10.48], "O46": [5.78, 7.32, 6.88], "O47": [5.94, 10.78, 6.68], "O48": [0.47, 9.66, 2.25], "O51": [3.65, 8.99, 2.78], "O52": [0.46, 0.37, 3.71], "O53": [2.66, 3.73, 6.75], "O56": [3.5, 6.48, 5.05], "O57": [8.42, 0.55, 4.77], "O58": [4.7, 4.18, 9.19], "O61": [5.88, 1.38, 9.59], "O62": [8.09, 9.08, 10.03], "O63": [5.43, 3.05, 0.23], "O64": [7.91, 5.57, 10.45], "O65": [6.18, 10.65, 9.73], "O66": [5.65, 10.47, 4.03], "O68": [8.21, 2.03, 7.5], "O69": [7.88, 10.49, 2.37], "O70": [11.23, 4.88, 1.59], "O71": [0.54, 4.28, 4.6], "O73": [7.96, 6.07, 1.04], "O75": [3.12, 9.63, 5.68], "O77": [6.18, 4.31, 6.75], "O79": [8.96, 12.67, 12.94], "O80": [10.91, 6.1, 11.22], "O82": [3.85, 12.25, 2.95], "O83": [8.79, 4.83, 7.9], "O86": [8.66, 10.81, 7.05], "O88": [2.04, 1.29, 0.81], "O89": [5.27, 0.07, 0.3], "O90": [3.0, 10.41, 12.34], "O92": [7.67, 8.23, 4.74], "O94": [8.46, 11.57, 10.08], "O95": [4.82, 6.83, 11.34], "O97": [10.31, 2.48, 3.33], "O98": [6.05, 8.41, 1.2], "O100": [-0.12, 10.72, 7.01], "O101": [2.55, 2.81, 3.23], "O102": [8.1, 3.12, 1.0], "O104": [8.98, 7.96, 7.49], "P105": [7.48, 10.45, 10.67]}}, {"charge": "−1", "unpaired_electrons": 1, "carriers": "on or beside the defect", "lowest_of_the_charges_tried_at_fermi_levels": "above 4.31 eV", "correction_included_in_hse06_ev": 0.21, "bonds_of_the_added_P": "O at 1.60, O at 1.61, La at 3.21 Å", "atoms_with_most_spin": [{"atom": "P105", "spin": 0.6}, {"atom": "O65", "spin": 0.13, "from_the_added_atom_angstrom": 1.6, "bonds": "P at 1.60, La at 2.59, La at 2.59 Å"}, {"atom": "O94", "spin": 0.11, "from_the_added_atom_angstrom": 1.6, "bonds": "P at 1.61, La at 2.57, La at 2.60, La at 2.74 Å"}], "other_minima": [{"uncorrected_energy_over_this_in_hse06_ev": -0.28, "unpaired_electrons": 1, "carriers": "some trapped elsewhere in the film"}], "unpaired_electrons_tried_in_either_method": [1], "starts": {"HSE06": 2, "r²SCAN": 30}, "largest_force_ev_per_angstrom": 0.024, "relaxed_positions_of_atoms_that_moved_over_0.15_angstrom": {"La1": [8.17, 1.23, 2.49], "La4": [3.81, 11.74, 11.05], "La6": [6.77, 1.51, 11.74], "La8": [6.78, 7.14, 11.65], "La11": [9.86, 6.87, 9.1], "La15": [5.57, 10.59, 1.91], "La17": [10.35, 10.79, 1.75], "La27": [7.26, 0.28, 7.88], "La28": [10.33, 10.28, 8.24], "La30": [6.76, 9.02, 8.21], "O42": [9.99, 8.83, 0.79], "O46": [5.76, 7.38, 6.92], "O48": [0.55, 9.71, 2.47], "O51": [3.73, 8.96, 2.83], "O55": [11.43, 11.51, 9.77], "O62": [7.89, 7.83, 9.81], "O64": [6.81, 4.84, 11.11], "O79": [9.02, 12.62, 12.9], "O83": [8.72, 5.13, 8.22], "O89": [5.4, 0.04, 0.53], "O94": [8.2, 10.97, 9.49], "O98": [6.11, 8.44, 1.18], "P105": [7.25, 10.93, 10.79]}}], "notes_on_the_results": {"caution": ["This cell began to crystallise in the search, at one charge or more, by the strength of its Bragg reflections. So its levels and bonds needn't be an amorphous film's, and its searched states are given no formation energy."]}}